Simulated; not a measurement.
{"formula": "BaNiAuP", "space_group": "P4/nmm", "property": "orbital make-up of the electronic states", "method": {"name": "r²SCAN, with Löwdin's projections of the states", "program": "our DFT code", "known_error": "In our tests on 61 crystals, our DFT code and VASP agreed within 0.05 eV on a centre and 1 point on a share nine times in ten, but another choice of orbitals often changes a share by 10 to 60% of itself, and typically moves a centre by 0.1 eV, or by 0.3 for an early metal's d and 0.7 for a metal's p."}, "notes": ["Our DFT code projects the states on free atoms' orbitals, made orthogonal by Löwdin's method, and our own script averages over energy, so counts and shares are approximate.", "A shell's centre is the mean energy of the middle 80% of its filled states, over all its element's atoms, and its marks are the means around their 10% and 90% points. Its count includes its share of the bonds, so a formally empty shell has one too.", "Energies are from the Fermi level, and states are counted down to −12 eV, or −17 for Ba 5p and P 3p. A shell may have gaps between its marks, so its centre is a mean and needn't be a level. Weight in a distant band can pull a mark far out, and the centre too.", "Densities of states are of both spins, and are converged to about 5%, except beside narrow peaks and in dips. Those at the Fermi level are averaged over about 0.1 eV, so beside a steep edge they take in its tail.", "The rest of the states lies in shells that aren't named, such as most elements' outer s, or in no orbital, as between the atoms. Most metals' empty p shells aren't projected on, so their neighbours' counts and shares take in part of that weight.", "The empty d shell of Ba is projected on for the shares, and not for the counts.", "The d shell of Ba is wide enough to take in part of the neighbours' states, so its weight at the Fermi level can be too high.", "These states are calculated without spin–orbit coupling, which would split Au 5d and Ba 5p."], "values": {"filled_shells": {"Ba 5p": {"electrons_per_atom": 6.0, "centre_eV": -13.85, "lower_mark_eV": -14.3, "upper_mark_eV": -12.9}, "Ni 3d": {"electrons_per_atom": 8.9, "centre_eV": -2.36, "lower_mark_eV": -4.3, "upper_mark_eV": -0.8}, "Au 5d": {"electrons_per_atom": 9.8, "centre_eV": -4.41, "lower_mark_eV": -5.8, "upper_mark_eV": -3.1}, "P 3p": {"electrons_per_atom": 4.2, "centre_eV": -3.86, "lower_mark_eV": -5.9, "upper_mark_eV": -0.8}}, "states_at_the_fermi_level_per_eV_per_atom": 0.6, "mean_states_per_eV_per_atom_in_ranges_from_the_fermi_level": {"−1.5 to 0 eV": 0.55, "−0.3 to 0 eV": 0.79, "0 to 0.3 eV": 0.47, "0 to 1.5 eV": 0.45}, "shares_at_the_fermi_level_percent": {"Ni 3d": 34, "Ba 5d": 23, "P 3p": 21, "Au 5d": 2, "the rest": 21}, "states_at_the_fermi_level_per_eV_per_atom_of_its_element": {"Ba 5d": 0.55, "Ni 3d": 0.83, "Au 5d": 0.047, "P 3p": 0.5}}, "structure": {"origin_choice": 2, "cell": {"a": 3.915, "c": 11.325}, "sites": [["Ba", "2c", 0.25, 0.25, 0.2514], ["Ni", "2a", 0.75, 0.25, 0], ["Au", "2b", 0.75, 0.25, 0.5], ["P", "2c", 0.25, 0.25, 0.9016]], "relaxed_in": "r²SCAN", "starting_structure": "a calculated one from the Alexandria database"}, "ground_state": {"method": "r²SCAN", "program": "our DFT code", "energy_above_hull_meV_per_atom": 84, "magnetic_order": "none"}, "notes_on_the_results": {"notes": ["Within 1.5 eV of the Fermi level the density of states, per eV and atom and averaged over about 0.1 eV, is highest (0.81) at −0.15 eV. It stays above half of that from −0.83 to +0.78 eV. Within 1.5 eV of the Fermi level it is lowest (0.18) at −1.15 eV."]}, "run_times": {"this_property": ["Our DFT code, r²SCAN single point with density of states, 2 runs (8 atoms, 324 k-points, 1,734-point k-mesh for the density of states): 17 to 19 s each on 16 vCPUs (AMD EPYC).", "Of these, the runs added for the analysis of the shells (methods run: r²SCAN) used 5.1 vCPU-minutes.", "Of these, the runs added for the analysis of the Fermi level (methods run: r²SCAN) used 4.5 vCPU-minutes.", "A calculation may also rest on runs that weren't added for it."]}}